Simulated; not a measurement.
{"step": "Hf(NH3)I2* → Hf(NH2)I2* + H*", "face": "HfN(100)", "about": "Part of a network of reactions for the thermal atomic layer deposition of HfN on itself. The slab was cut from the crystal at rev-vdW-DF2's lattice (a = 4.529 Å), and is 6.9 Å thick, with its lowest 50% of atoms held and Hf and N outermost. In rev-vdW-DF2 it had the lowest surface energy of 6 endings with the film's own formula, of 6 low-index faces that aren't polar, each in its smallest cell. In rev-vdW-DF2's tests of this slab with Cl, CO and an adatom, a finer k-mesh than the energies' moved an energy of adsorption by up to 0.02 eV (1.1%), a wider cell (where the site was the same) by 0.01 eV (0.6%), and more held layers by 0.07 eV (3.0%), where the percentages are of those energies' mean size. Its low work function can bring the program's warning of density in the vacuum, but 7.5 Å more vacuum moved the energies of NH₃, NH₂ and Br by at most 0.001 eV (0.1% of their binding). Vibrations are taken on a rigid slab, so by the reduced mass the stretch of a bond to one of its N, other than H's, can be a quarter or more too low.", "method": "Plane-wave PAW DFT in our DFT code. rev-vdW-DF2 made the structures and vibrations, from starts that learned potentials proposed, and r²SCAN+rVV10, optB88-vdW and RPBE are single points on those structures. optB88-vdW is close kin to rev-vdW-DF2, so their agreement shows little, and RPBE has no dispersion, so it binds large fragments too weakly. A star marks what is adsorbed. Each fragment is alone in its cell on a clean face, where a film that grows is crowded and rough. Energies are electronic, with no zero-point energy unless they say so. The slab is Hf40N40, with its lowest 40 atoms held, in a cell of 1.03 nm² by 25 Å, with a dipole correction. Its k-mesh is 2×2 shifted for structures and 3×3 for energies, which are extrapolated from a Gaussian smearing of 0.2 eV. Each energy had a search for lower electronic states. rev-vdW-DF2's also tested for a magnet, and the other methods have spin only where it found one. Wavenumbers are with the slab held still, so by the reduced mass the stretch of a bond to one of its atoms is too low, by up to about half where that atom is much the lighter. Reactants and products are each at their lowest found, and apart, from runs that aren't among those timed here. Atoms count as bonded within 1.22 times the sum of their covalent radii plus 0.1 Å, and hollows of different stacking aren't told apart.", "search": "The learned potential PET-MAD began 18 scans and 40 guesses with the bonds half made, and refined the lowest, which it also tried at 24 other places. Another learned potential climbed from 32 copies of the lowest tops. DFT tried 3 of the lowest paths, and a lower one may exist. Moves between sites and conformers are taken to be faster than the step. One calculator jumped between all these structures, which is the likely cause of any warning on its trajectory's energy.", "known_errors": ["Against 15 barriers of small molecules on Ru, Rh, Ir and NiAl, derived from measurements (three are those of functionals that match molecular beams, one of them RPBE), the mean absolute error was 0.41 eV (46% of the mean size) in rev-vdW-DF2, 0.50 (55%) in r²SCAN+rVV10, 0.35 (39%) in optB88-vdW and 0.16 (18%) in RPBE. On average rev-vdW-DF2 put the 7 from the gas 0.56 eV (77%) too low, the 5 splittings on the surface 0.29 eV (31%) too low and the 3 recombinations 0.28 eV (22%) too high. In rev-vdW-DF2, 29 differences between them of over 0.2 eV (0.87 on average) were 58% off, and 86% had the right sign. So rev-vdW-DF2 missed our pass mark (0.2 eV and 25%, with differences under 50% off and 85% right in sign). RPBE met it. Trends between faces are barely tested. No measured case had a halogen, a precursor or a large ligand, or was on Mo or a silicide.", "In all 26 whole reactions that were checked against tabulated enthalpies (of metal halides, carbonyls and RuO₄), all four methods put the way from the gaseous precursor to the film too far uphill, by a mean 1.6 to 1.9 eV a molecule (47% to 57% of the mean size). Their spread doesn't show this error, and how it's shared among the steps is unknown.", "A random 162 steps were searched again on PET-MAD alone, about three times as hard and from another seed. In rev-vdW-DF2 its top was over 0.1 eV lower (about 14% of a typical barrier) in 24, and that much higher in 11. Only 10 of the lower ones were converged saddles that lead to the products, and those were at most 0.5 eV lower.", "As a test of the program alone, VASP made r²SCAN+rVV10 single points on the same structures for 1099 steps of smaller fragments without spin. Its barriers differed from our DFT code's by a mean 0.004 eV (0.6% of their mean size), and by at most 0.03."], "outcome": "The top is a saddle that was converged on DFT's forces, with a negative curvature along its mode. DFT relaxations from its two sides gave the structures before and after it. Those could stop at 0.05 eV/Å, so either may be a shelf and no true minimum.", "top_above_the_reactants_eV": {"rev-vdW-DF2": 0.62, "r²SCAN+rVV10": 0.65, "optB88-vdW": 0.63, "RPBE": 0.67, "range": "0.05 eV, 8% of their mean size (0.03 eV without RPBE)"}, "reaction_energy_eV": {"rev-vdW-DF2": -1.22, "r²SCAN+rVV10": -1.54, "optB88-vdW": -1.36, "RPBE": -1.1, "range": "0.44 eV, 34% of their mean size (0.32 eV without RPBE)", "signs": "agree"}, "rates": {"about": "By transition-state theory, at kT/h over the highest in free energy of the top and the two sides, with no tunnelling, diffusion or count of equivalent paths. Where two fragments meet, a constant is per site, and is to be multiplied by both coverages. The adsorbate's atoms vibrate harmonically on a rigid slab, with imaginary modes and those under 50 cm⁻¹ raised to that, which understates the entropy of what is loosely bound.", "°C": [200, 300, 400], "forward": {"rev-vdW-DF2_zero_point_change_to_the_top_eV": -0.19, "rev-vdW-DF2_prefactor_over_the_top_at_300_°C_per_s": "1.9e+12", "log10_rate_constant_per_s": {"rev-vdW-DF2": [7.7, 8.5, 9.1], "r²SCAN+rVV10": [7.3, 8.2, 8.9], "optB88-vdW": [7.6, 8.4, 9.0], "RPBE": [7.1, 8.0, 8.7], "range": [0.6, 0.5, 0.4], "range_without_RPBE": [0.4, 0.3, 0.2]}}, "backward": {"rev-vdW-DF2_zero_point_change_to_the_top_eV": -0.01, "rev-vdW-DF2_prefactor_over_the_top_at_300_°C_per_s": "1.0e+13", "log10_rate_constant_per_s": {"rev-vdW-DF2": [-6.5, -3.1, -0.7], "r²SCAN+rVV10": [-10.3, -6.2, -3.3], "optB88-vdW": [-8.1, -4.4, -1.8], "RPBE": [-5.8, -2.5, -0.1], "range": [4.5, 3.7, 3.2], "range_without_RPBE": [3.8, 3.1, 2.6]}}}, "in_rev-vdW-DF2": {"apart": {"Hf(NH3)I2*": "Hf to 4 Hf and 1 N; I to 1 Hf (×2)", "Hf(NH2)I2*": "Hf to 4 Hf and 1 N; I to 1 Hf (×2); N to 1 Hf", "H*": "H to 1 Hf"}, "along_the_path": {"before": {"eV_against_the_top_on_the_structures_mesh": -0.56, "parting_N4–H7_Å": 1.03, "bonded": "Hf to 4 Hf and 1 N; I to 1 Hf (×2)"}, "top": {"eV_against_the_top_on_the_structures_mesh": 0.0, "parting_N4–H7_Å": 1.37, "bonded": "Hf to 4 Hf and 1 N; I to 1 Hf (×2)"}, "after": {"eV_against_the_top_on_the_structures_mesh": -2.83, "parting_N4–H7_Å": 4.24, "bonded": "Hf to 4 Hf and 1 N; I to 1 Hf (×2); N to 1 Hf; H to 1 Hf"}}, "at_the_top": {"bonds_to_the_slab_Å": {"Hf1–N(s)": [2.21], "Hf1–Hf(s)": [3.05, 3.22, 3.22, 3.36], "I2–Hf(s)": [2.98], "I3–Hf(s)": [2.98]}, "own_bonds_Å": {"Hf1–I2": 2.87, "Hf1–I3": 2.87, "Hf1–N4": 2.2, "N4–H5": 1.02, "N4–H6": 1.02, "Hf1–H7": 2.0}, "bader_charge_e": -0.38, "bader_charges_e": {"Hf1": 1.34, "I2": -0.62, "I3": -0.62, "N4": -1.14, "H5": 0.36, "H6": 0.36, "H7": -0.06}, "work_function_eV": {"clean": 2.87, "with_it": 3.35}, "d_band_centre_of_the_bonded_atoms_when_clean_eV": 1.44, "largest_move_of_a_slab_atom_Å": 0.15, "wavenumbers_cm-1": "1284i 29 33 44 69 89 92 111 134 141 152 158 369 453 528 674 1070 1423 1518 3380 3479", "structure_Å": "Hf1 0.00 0.00 2.20; I2 1.49 2.35 2.90; I3 -0.96 -2.61 2.90; N4 -1.31 0.65 3.85; H5 -1.30 1.57 4.28; H6 -2.04 0.08 4.28; H7 -1.76 0.87 2.58; Hf(s) 2.23 -1.12 -0.04; Hf(s) -0.86 -2.15 -0.04; Hf(s) 1.20 1.98 -0.04; Hf(s) -1.89 0.95 0.01; N(s) 0.17 -0.08 0.00"}}, "run_times": ["a search for a fragment's poses with the learned potential PET-MAD (87 atoms): 442 s on 16 vCPUs (Intel Xeon).", "a search for a step's saddles with the learned potential PET-MAD (87 atoms): 1,581 s on 16 vCPUs (AMD EPYC).", "rev-vdW-DF2 search for a saddle and its ends in our DFT code, with the learned potential PET-MAD choosing the steps, 2 runs (87 atoms): 1,810 to 2,563 s each on 16 vCPUs (AMD EPYC).", "rev-vdW-DF2 relaxation of a slab in our DFT code (80 atoms): 41 s on 16 vCPUs (AMD EPYC).", "rev-vdW-DF2 single point on a slab in our DFT code, with a search for lower electronic states, 3 runs (80 to 87 atoms): 50 to 1,284 s each on 16 vCPUs (AMD EPYC, Intel Xeon).", "r²SCAN+rVV10 single point on a slab in our DFT code, with a search for lower electronic states, 2 runs (80 to 87 atoms): 185 to 425 s each on 16 vCPUs (AMD EPYC, Intel Xeon).", "optB88-vdW single point on a slab in our DFT code, with a search for lower electronic states, 2 runs (80 to 87 atoms): 68 to 81 s each on 16 vCPUs (AMD EPYC).", "RPBE single point on a slab in our DFT code, with a search for lower electronic states, 2 runs (80 to 87 atoms): 60 to 126 s each on 16 vCPUs (AMD EPYC, Intel Xeon).", "searches for saddles and their ends with a learned potential, and not DFT (87 atoms): 21 s on one shared H100.", "rev-vdW-DF2 force constants of an adsorbate by finite differences in our DFT code, 2 runs (87 atoms): 1,026 to 1,090 s each on 16 vCPUs (AMD EPYC, Intel Xeon)."]}